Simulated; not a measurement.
{"formula": "La3AlO6", "space_group": "Cmc2_1", "property": "point defect", "of": {"defect": "interstitial Al"}, "method": {"name": "HSE06 supercell at one k-point, with the atoms held where r²SCAN left them after a search in PBEsol, and corrected for its size", "program": "VASP 6.6.1, with our DFT code for the band gap and the permittivities, and pydefect 0.10.1 for the correction", "known_error": "This sort of defect wasn't checked systematically, but donors' levels deeper than 0.1 eV were 0.3 eV from measured ones on average, and anion vacancies' 0.5 eV."}, "notes": ["Charges from +3 to +1 were calculated, in a supercell of 80 atoms whose images lie 10.9 Å apart. There, at one mean-value k-point, away from Γ, VASP relaxed eight defect structures with PBEsol, and then, with r²SCAN, the best at each charge that the defect held. A relaxation stops, often at its first step in the second functional, once it is predicted to gain under 4 meV more in the first or 8 meV in the second, and that gain is counted. One that runs out of steps may have up to 50 meV left. The size correction (after Kumagai and Oba) uses a static permittivity of 16.1 to 18.8 by axis.", "Only its likeliest places were calculated, so a lower one may have been missed. Only the nearest neighbours are listed, so longer bonds may be left out.", "The remaining notes are on the crystal's structure and ground state.", "The gap in r²SCAN is typically 20 to 30% too narrow, by our tests."], "caution": "Some of these results are doubtful; see the notes after them.", "values": {"host_band_gap_eV": 5.8, "stable_charges": null, "transition_levels": [{"charges": "+3/+1", "above_valence_band_eV": 4.22, "below_conduction_band_eV": 1.58}, {"charges": "+1/0", "above_valence_band_eV": null, "below_conduction_band_eV": null}]}, "structure": {"cell": {"a": 9.367, "b": 11.782, "c": 5.637}, "sites": [["La", "4a", 0, 0.1062, 0], ["La", "8b", 0.1929, 0.3924, 0.0357], ["Al", "4a", 0, 0.307, 0.5763], ["O", "4a", 0, 0.2875, 0.2642], ["O", "4a", 0, 0.4487, 0.6876], ["O", "8b", 0.147, 0.2418, 0.726], ["O", "8b", 0.159, 0.0107, 0.2715]], "relaxed_in": "r²SCAN", "starting_structure": "a calculated one from the Materials Project"}, "ground_state": {"method": "r²SCAN", "program": "our DFT code", "energy_above_hull_meV_per_atom": 23, "magnetic_order": "none"}, "notes_on_the_results": {"notes": ["VASP then ran HSE06 on three of the defect's structures and on the perfect cell, with the atoms held. Those are the states that were stable in r²SCAN or might become so, and the hybrid hasn't tested any other charge. The valence-band top is the perfect cell's highest level, moved by r²SCAN's step from its k-point to the true top, and the gap of 5.8 eV is HSE06's by our DFT code.", "The study in r²SCAN has these doubts. No charge more negative than +1 was calculated. The defect may rearrange again to take more carriers, so which of those are stable isn't known. The hybrid ran only on its structures, so a level beside a charge of 0 isn't settled here either.", "As the Fermi level rises through the gap, the defect's charge seems to go from +3 to +1, then 0. (+3/+1) lies 4.22 eV above the valence-band top and 1.58 eV below the conduction-band bottom. It takes more than one electron at once (negative U), and there the charge +2 lies 0.13 eV higher. (+1/0) isn't settled: at a charge of 0, its electron might trap itself in so polar a crystal, and no distortion that would trap it was calculated. It isn't known whether the defect can turn negative.", "Counting from the valence-band top, the study from r²SCAN's energies, in the same gap, has (+3/+1) at 4.18 eV; (+1/0) not settled. Not all of that study's levels are settled.", "At a charge of +3, it has 4 O at 1.78 Å, and one La atom has moved 1.0 Å away from it. At a charge of +1, it has 3 O at 1.83 to 1.87 Å.", "Much of the conduction-band bottom lies on La, whose 4f levels r²SCAN misplaces, so the defect's levels are less sure than usual.", "HSE06 often makes so wide a gap too narrow, by a few tenths of an eV or, in the widest, by over 2 eV, so levels may lie further from one edge or both than is given, and one just inside the true gap may be missed."]}, "run_times": {"this_property": ["Our DFT code, r²SCAN single point (20 atoms, 32 k-points): 15 s on 4 vCPUs (AMD EPYC).", "Our DFT code, HSE06 single point (20 atoms, 16 k-points): 80 s on 16 vCPUs (AMD EPYC).", "Our DFT code, r²SCAN single point with band energies (20 atoms, 54 k-points, bands at 4 k-points): 22 s on 4 vCPUs (AMD EPYC).", "Our DFT code, r²SCAN DFPT Γ-point phonons, permittivity and Born charges with their ground state (20 atoms, 32 k-points, further k-points of its own for the field's response): 48 s on 16 vCPUs (AMD EPYC).", "pydefect, finite-size charge corrections, 14 runs: 2 to 4 s each on 4 vCPUs, summing to 35 s.", "Its runs, timed or not, include those on the perfect crystal, and the semilocal search for the defect's structures."]}}